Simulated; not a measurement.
{"formula": "MnFe2Ge2", "space_group": "Pmma", "property": "electric field gradients and quadrupole couplings", "method": {"name": "r²SCAN", "program": "dft", "known_error": "In our tests on 74 crystals, none a known magnet or with a U, 83 quadrupole couplings lay typically 10% from the measured ones, but small ones can be far off, and in four salts with nearly degenerate d orbitals Fe's Mössbauer splittings were mostly 1.6 to 3 times too large."}, "notes": ["The gradients are for atoms at rest. Vzz is the tensor's principal value of largest size. A coupling is the size of eQVzz/h, for the isotope's tabulated quadrupole moment Q (Stone, IAEA, INDC(NDS)-0833, 2021). A site's number counts its element's sites in the structure's order.", "The gradients are those of the magnetic state, whose order, uneven filling of the orbitals or slight distortion can give a site a gradient or an asymmetry that the structure's symmetry forbids. Where it makes a site's atoms differ, the largest is given. An NQR line leaves out the hyperfine field of that order, which would split it.", "The remaining notes are on the crystal's structure and ground state.", "r²SCAN puts the magnetic metals Cr, Fe and Co too low in energy beside many of their compounds, so one that has been made can seem unstable, most of all where that element is among its competing phases.", "r²SCAN can give a metal moments that are too large, or that the real one lacks, and can choose the wrong order."], "caution": "The crystal's structure or ground state is in some doubt; see the notes after the results.", "structure": {"cell": {"a": 5.166, "b": 4.023, "c": 6.776}, "sites": [["Mn", "2a", 0, 0, 0], ["Fe", "2d", 0, 0.5, 0.5], ["Fe", "2f", 0.25, 0.5, 0.1817], ["Ge", "2e", 0.25, 0, 0.3779], ["Ge", "2f", 0.25, 0.5, 0.8206]], "relaxed_in": "r²SCAN", "starting_structure": "a calculated one from the Alexandria database"}, "values": {"sites": {"Mn": {"Vzz_1e21_V_per_m2": 4.61, "asymmetry": 0.66, "Vzz_axis": "at 85° to its shortest bond (to Mn)", "isotope": "55Mn", "quadrupole_coupling_size_MHz": 36.8, "highest_NQR_line_MHz": 10.3}, "Fe1": {"Vzz_1e21_V_per_m2": -5.47, "asymmetry": 0.44}, "Fe2": {"Vzz_1e21_V_per_m2": -4.51, "asymmetry": 0.69}, "Ge1": {"Vzz_1e21_V_per_m2": -13.2, "asymmetry": 0.71, "isotope": "73Ge", "quadrupole_coupling_size_MHz": 62.7, "highest_NQR_line_MHz": 10.0}, "Ge2": {"Vzz_1e21_V_per_m2": -5.34, "asymmetry": 0.74, "isotope": "73Ge", "quadrupole_coupling_size_MHz": 25.3, "highest_NQR_line_MHz": 4.02}}}, "ground_state": {"method": "r²SCAN", "program": "dft", "energy_above_hull_meV_per_atom": 65, "magnetic_order": "antiferromagnetic"}, "notes_on_the_results": {"notes": ["By Löwdin's projections, Mn's d orbitals hold 5.68 electrons, and dxy + dx²−y² − (dxz + dyz)/2 − dz² is +0.08, with z along the axis of Vzz. These counts move charge from anions to cations, so they compare only between sites with like neighbours, and to about 0.03 electron. A positive imbalance makes Vzz more positive, but uneven p orbitals, which aren't counted, often outweigh it.", "At Fe1, Fe2, Ge1 and Ge2, a coarser mesh of k-points may change the gradient by up to a quarter, or by 0.04 × 10²¹ V/m² where it is small.", "The remaining notes are on the crystal's structure and ground state.", "In its magnetic order, a distortion shifts atoms by up to 0.08 Å, which is averaged out in the structure that is given."]}, "run_times": {"this_property": ["r²SCAN single point with electric field gradients, 2 runs (20 atoms, spin-polarised): 86 s (320 k-points) and 2.5 min (672 k-points) on 16 vCPUs (AMD EPYC).", "r²SCAN single point (20 atoms, 320 k-points, spin-polarised): 96 s on 16 vCPUs (AMD EPYC).", "Together these used 89 vCPU-minutes."]}}